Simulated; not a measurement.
{"formula": "Ba2PdIn3", "space_group": "Cm", "property": "Bader charges", "method": {"name": "r²SCAN, with Bader's analysis of the density", "program": "our DFT code", "known_error": "In our tests on over 100 crystals, our DFT code's and VASP's mean charges of an element differed by 0.01 e in the median, and by about 0.3 e at most, in perchlorates, where our DFT code's match a calculation with all the electrons."}, "notes": ["Sites are numbered by element in the order of the structure's list, and are given only where an element's atoms differ by 0.05 e or more.", "A Bader charge is not an oxidation state: in a salt it's usually smaller, and in an alloy it also counts how the atoms share the space.", "Our own script averages the atoms' charges, and gives any maximum of the density on a bond between two like atoms of a non-metal or metalloid to those atoms.", "Electrons between the atoms, as in an electride, count as an atom's unless the density has a maximum there."], "structure": {"cell": {"a": 12.287, "b": 4.808, "c": 8.175, "beta": 129.59}, "sites": [["Ba", "2a", 0, 0, 0], ["Ba", "2a", 0.1315, 0, 0.599], ["Pd", "2a", 0.4159, 0, 0.5901], ["In", "2a", 0.3725, 0, 0.2104], ["In", "2a", 0.697, 0, 0.9805], ["In", "2a", 0.7702, 0, 0.4079]], "relaxed_in": "r²SCAN", "starting_structure": "a calculated one from the Alexandria database"}, "values": {"mean_charges_e": {"Ba": 1.2, "Pd": -1.03, "In": -0.46}, "charges_of_unlike_sites_e": {"In1": -0.45, "In2": -0.63, "In3": -0.29}, "mean_basin_volumes_Å3": {"Ba": 29.9, "Pd": 29.3, "In": 32.3}}, "ground_state": {"method": "r²SCAN", "program": "our DFT code", "energy_above_hull_meV_per_atom": 37, "magnetic_order": "none"}, "run_times": {"this_property": ["Our DFT code, r²SCAN single point with Bader charges (6 atoms, 480 k-points): 55 s on 4 vCPUs (AMD EPYC)."]}}